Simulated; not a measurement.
{"formula": "FeWO4Cl", "space_group": "P4/nmm", "property": "altermagnetism and spin splitting", "method": {"name": "r²SCAN+U+rVV10 (U = 2.5 eV on Fe and 3 eV on W)", "program": "dft", "known_error": "Its classing of a given order agreed with a second analysis for all 137 antiferromagnets in our tests, so it is as sure as the calculated order and structure."}, "notes": ["These values belong to the calculated collinear order, which may well not be the real one, and another order would have others.", "The values leave out spin–orbit coupling.", "The remaining notes are on the crystal's structure and ground state.", "In our tests on oxides, the gap in r²SCAN with a U missed measured ones by 0.5 eV on average, and was about as often too wide as too narrow.", "r²SCAN+U+rVV10 can choose the wrong magnetic order, or give one to a crystal that really has none."], "caution": "The crystal's structure or ground state is in some doubt; see the notes after the results.", "values": {"is_altermagnet": false, "largest_spin_moment_within_a_sphere_μB": 3.94}, "structure": {"origin_choice": 2, "cell": {"a": 6.731, "c": 5.054}, "sites": [["Fe", "2c", 0.25, 0.25, 0.2647], ["W", "2a", 0.75, 0.25, 0], ["O", "8i", 0.25, 0.5374, 0.2076], ["Cl", "2c", 0.25, 0.25, 0.7144]], "relaxed_in": "r²SCAN+U+rVV10 (U = 2.5 eV on Fe and 3 eV on W)", "starting_structure": "a calculated one from the Materials Project"}, "ground_state": {"method": "r²SCAN+U+rVV10", "program": "dft", "energy_above_hull_meV_per_atom": 53, "magnetic_order": "antiferromagnetic"}, "notes_on_the_results": {"notes": ["In the calculated order, spins are opposed in all of the Fe–Fe pairs at 5.05 Å and in half at 5.32 Å. The real crystal's pattern can be another.", "It isn't an altermagnet, since a translation takes one spin's atoms to the other's, which makes the two spins' bands the same at every k-point. None of the orders that were searched is one.", "The remaining notes are on the crystal's structure and ground state.", "The crystal's strongest bonds, judged by their lengths, formed layers before its relaxation, and now form a three-dimensional network."]}}